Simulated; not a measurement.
{"formula": "CsPbRuBr6", "space_group": "C2", "property": "Mössbauer parameters", "of": {"nucleus": "99Ru"}, "method": {"name": "r²SCAN+rVV10", "program": "dft", "known_error": "In our tests its isomer shifts missed 11 measured ones by 0.06 mm/s on average, of a range of 1.9."}, "notes": ["The parameters are for atoms at rest. Velocities are for the γ ray of 89.4 keV. The coupling is eQVzz, for the excited level's tabulated quadrupole moment Q of +231 mb (Stone, IAEA, INDC(NDS)-0833, 2021).", "The hyperfine field rests on the calculated magnetic order, leaves out its orbital and dipolar parts, which can be as large, and isn't given as a value. In our tests on two oxides, with parallel spins, it was 0.9 and 2.9 times the measured one.", "The isomer shift is against Ru metal, from the density at the nucleus by a straight line that is fitted to the measured shifts of 11 sites. Four of those are complex ions, which we calculated in salts of our own choice. We haven't compared this nucleus's calculated couplings with measured ones.", "Spin–orbit coupling is left out, which can move the gradients at and beside Pb. In our tests it moved some heavy elements' by next to nothing, and Bi's in Bi₂Se₃ by over half.", "The gradients are those of the magnetic state, whose order, uneven filling of the orbitals or slight distortion can give a site a gradient or an asymmetry that the structure's symmetry forbids.", "The gradient at Ru depends on how its open d shell is filled, which spin–orbit coupling, left out here, can change. In our tests on four salts of Fe with nearly degenerate d orbitals, the splittings were mostly 1.6 to 3 times too large.", "The remaining notes are on the crystal's structure and ground state.", "Without a U, the gap in r²SCAN+rVV10 of a compound with moments on an open d shell can be several times too narrow.", "The magnetic orders were compared without spin–orbit coupling, which is strong on Ru, and can change which is lowest.", "r²SCAN+rVV10 can choose the wrong magnetic order, or give one to a crystal that really has none."], "caution": "The crystal's structure or ground state is in some doubt; see the notes after the results.", "values": {"sites": {"Ru": {"isomer_shift_mm_per_s": -0.71, "quadrupole_coupling_mm_per_s": -1.43, "Vzz_1e21_V_per_m2": -18.5, "asymmetry": 0.11, "Vzz_axis": "towards a neighbouring Br", "contact_hyperfine_field_T": null}}}, "structure": {"cell": {"a": 16.739, "b": 11.166, "c": 7.573, "beta": 114.75}, "sites": [["Cs", "2a", 0, 0, 0], ["Cs", "2b", 0, 0.4486, 0.5], ["Pb", "4c", 0.2473, 0.6728, 0.1661], ["Ru", "4c", 0.2207, 0.3074, 0.2794], ["Br", "4c", 0.1082, 0.2624, 0.9339], ["Br", "4c", 0.1257, 0.1949, 0.4166], ["Br", "4c", 0.133, 0.4943, 0.2473], ["Br", "4c", 0.1732, 0.849, 0.3821], ["Br", "4c", 0.1812, 0.9215, 0.8437], ["Br", "4c", 0.2002, 0.6205, 0.7315]], "relaxed_in": "r²SCAN+rVV10", "starting_structure": "a calculated one from the Alexandria database"}, "ground_state": {"method": "r²SCAN+rVV10", "program": "dft", "energy_above_hull_meV_per_atom": 74, "magnetic_order": "ferromagnetic", "kind_of_order_is_decided_in_this_method": false}, "notes_on_the_results": {"notes": ["At Ru the calculation gives a contact hyperfine field of −17.3 T, counted as positive along the crystal's net spin moment.", "By Löwdin's projections, Ru's d orbitals hold 6.93 electrons, and dxy + dx²−y² − (dxz + dyz)/2 − dz² is −0.63, with z along the axis of Vzz. These counts move charge from anions to cations, so they compare only between sites with like neighbours, and to about 0.03 electron. A positive imbalance makes Vzz more positive, but uneven p orbitals, which aren't counted, often outweigh it.", "The remaining notes are on the crystal's structure and ground state.", "The crystal's relaxation began in space group P312 with 9 atoms in the primitive cell, and didn't keep that symmetry.", "The magnetic order is undecided, since an order that lay near or below parallel spins in rougher runs has no final run on this structure."]}, "run_times": {"this_property": ["r²SCAN+rVV10 single point with electric field gradients (36 atoms, 48 k-points, spin-polarised): 8.5 min on 16 vCPUs (Intel Xeon).", "r²SCAN+rVV10 single point (36 atoms, 48 k-points, spin-polarised): 3.5 min on 16 vCPUs (AMD EPYC).", "Together these used 3.2 vCPU-hours."]}}